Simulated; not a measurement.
{"formula": "Tl3Pm2ErTe6", "space_group": "C2/m", "property": "vacancy", "of": {"defect": "Tl vacancy", "site": ["Tl", "2a", 0, 0, 0], "charge": 0}, "method": {"name": "r²SCAN+rVV10 supercell, relaxed in a fixed cell", "program": "our DFT code", "known_error": "In 25 pure metals the vacancy's energy was 0.3 eV from the measured one on average and up to 1.1 eV off, and five vacancies other than O's in compounds with a gap were 0.2 to 1.1 eV too low; no alloy or metallic compound was checked, and of magnetic compounds only two oxides, whose O vacancies were 0.3 and 0.9 eV too high."}, "notes": ["It is in a supercell of 60 atoms that repeats every 13.1 Å.", "In the compound the chemical potential of Tl is at most its element's, and wherever it is lower, the vacancy costs less by as much.", "This functional tends to spread holes that may really be localised, with a distortion and a deep level, and no starting structure was made to localise a single one.", "Only the neutral defect was calculated, though in a crystal with a gap a charged one may cost less.", "An element's sites are numbered in the order in which the structure lists them.", "The values leave out spin–orbit coupling.", "The remaining notes are on the crystal's structure and ground state.", "Pm and Er are calculated as trivalent, with their 4f electrons held in the core, so those moments and levels are left out. Their PAW files are pslibrary's, regenerated with an added f projector that was set by agreement with VASP.", "Without spin–orbit coupling, a narrow gap in r²SCAN+rVV10 of a compound of Sb, Te, Hg or Tl can be too wide as well as too narrow.", "With spin–orbit coupling a gap in r²SCAN+rVV10 is usually too narrow, so it needn't be nearer the real one than the gap without.", "The ground state's values with spin–orbit coupling are our DFT code's without it, plus the changes that VASP finds in r²SCAN, since our DFT code can't add it with our PAW files that hold 4f electrons in the core."], "caution": "Some of these results are doubtful; see the notes after them.", "structure": {"cell": {"a": 7.723, "b": 13.374, "c": 8.481, "beta": 107.66}, "sites": [["Tl", "2a", 0, 0, 0], ["Tl", "4g", 0, 0.3304, 0], ["Pm", "4h", 0, 0.1662, 0.5], ["Er", "2d", 0, 0.5, 0.5], ["Te", "4i", 0.2487, 0, 0.7207], ["Te", "8j", 0.235, 0.3375, 0.7179]], "relaxed_in": "r²SCAN+rVV10", "starting_structure": "a calculated one from the Alexandria database"}, "values": {"formation_energy_with_its_atom_put_in_its_element_eV": 0.63, "the_same_with_no_atom_moved_eV": 0.72, "element_as": "hcp Tl (space group P6_3/mmc)", "change_of_net_moment_without_4f_moments_muB": null}, "ground_state": {"method": "r²SCAN+rVV10", "program": "our DFT code", "energy_above_hull_meV_per_atom": 2, "magnetic_order_without_4f_moments": "none"}, "notes_on_the_results": {"notes": ["Of the sites that DFT relaxed, the cheapest is Tl1.", "Relaxing moves the nearest atoms: 6 Te by 0.01 Å inwards on average.", "It has no moment in this cell, where both spins share an odd number of electrons equally, though a lone vacancy would have at least one unpaired. The crystal's gap in r²SCAN+rVV10 is 0.71 eV, and the vacancy leaves 1.0 holes in the valence band or near it. Electrons or holes crowd the band of so small a cell, and an estimate of that, 0.47 eV, has been taken off the energy. Even so, the vacancy's energy can lie 0.5 eV from a lone one's.", "A learned potential (PET-OMat) gave DFT its first guesses, and found no other low minimum by pushing the atoms around this vacancy. Also relaxed: Tl2, at the same energy (its largest move is Tl's 0.07 Å).", "The 4f electrons of Pm and Er are held in the core, so a vacancy's electrons or holes can't change their number here. If they do in the real crystal, the vacancy takes less energy.", "The remaining notes are on the crystal's structure and ground state.", "The ground state's band edges weren't searched for again with spin–orbit coupling, so its gap with that may be too wide."]}, "run_times": {"this_property": ["The learned potential PET-OMat, relaxations of a supercell with a vacancy (59 atoms, 2 defect positions): 49 s on 16 vCPUs (AMD EPYC).", "Our DFT code, r²SCAN+rVV10 relaxation in a fixed cell, 3 runs (6 k-points, 4 steps): from 34 s to 80 s (both of those: 59 atoms) on 16 vCPUs, summing to 3.0 min.", "Our DFT code, r²SCAN+rVV10 single point, 9 runs: from 17 s (12 atoms, 120 k-points) to 3.1 min (59 atoms, 24 k-points) on 16 vCPUs, summing to 11 min.", "Our DFT code, r²SCAN+rVV10 single point (12 atoms, 30 k-points): 17 s on 4 vCPUs (Intel Xeon).", "Together these used 4.1 vCPU-hours.", "Its runs, timed or not, include those on the perfect crystal, but not any shared ones behind its element's energy."]}}